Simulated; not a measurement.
{"formula": "MgS", "space_group": "F-43m", "property": "core-level shift in X-ray photoemission", "of": {"line": "Mg 2p", "reference": "magnesium, in space group 194"}, "method": {"name": "r²SCAN without spin–orbit coupling, with a core electron taken out of one atom in a supercell of 32 atoms, and the valence electrons relaxed (ΔSCF). Our own script subtracts the reference crystal's result", "program": "VASP 6.6.1, with our DFT code and pydefect 0.10.1 for a charged supercell's images", "known_error": "In our tests on 31 lines of mostly covalent crystals with a gap and no oxygen or halogen, it missed the measured shifts by 0.3 eV on average, usually too high, and by about 0.9 in diamond, AlN and ZnS, while in ionic oxides most shifts were about 1 eV too high."}, "notes": ["The hole leaves the supercell charged. The screening part includes a correction of +0.62 eV for its periodic images, with the electrons' permittivity of 3.8 that our DFT code gives in r²SCAN.", "Counted from the valence band's top, as the known error's measurements of such crystals are too, a shift tells as much of that top as of the atom's charge. Counted from the Fermi level, as most spectra are, the line would lie higher by up to that top's real distance from the conduction band. The top is r²SCAN's, whose error differs between kinds of state, so a small shift between two crystals with unlike tops may be the functional's.", "A positive shift is a higher binding energy than the reference's. The initial-state part is from the level's depth in the ground state, and the screening part is positive where the hole is screened less well than in the reference. Satellites, vibrations and surfaces are left out.", "The level's depth is from the crystal's own cell, and the screening part from two runs of the supercell with the same settings, with the hole and without. There the hole's atom is a species of its own, and the others may have softer PAW files.", "The reference was calculated at its measured structure.", "The remaining notes are on the crystal's structure and ground state.", "The gap in r²SCAN is typically 20 to 30% too narrow, by our tests."], "structure": {"cell": {"a": 5.663}, "sites": [["Mg", "4a", 0, 0, 0], ["S", "4c", 0.25, 0.25, 0.25]], "relaxed_in": "r²SCAN", "starting_structure": "a calculated one from the Open Quantum Materials Database"}, "values": {"binding_energy_from_the_valence_band_top_eV": 48.72, "binding_energy_shift_eV": -0.78, "initial_state_part_eV": -2.46, "screening_part_eV": 1.68, "counted_from": "the valence band's top", "reference_counted_from": "the Fermi level"}, "ground_state": {"method": "r²SCAN", "program": "our DFT code", "energy_above_hull_meV_per_atom": 31, "magnetic_order": "none"}, "notes_on_the_results": {"notes": ["The remaining notes are on the crystal's structure and ground state.", "The crystal lies 31 meV per atom above another structure of this formula, a measured one (COD 9008672) in space group Fm-3m."]}, "run_times": {"this_property": ["Our DFT code, r²SCAN DFPT permittivity and Born charges with their ground state (2 atoms, 6×6×6 k-mesh, 6×6×6 k-mesh for the density and further k-points of its own for the field's response): 7 s on 4 vCPUs (AMD EPYC).", "pydefect, image-charge correction: 2 s on 4 vCPUs (Intel Xeon).", "Its runs, timed or not, include those on its reference."]}}